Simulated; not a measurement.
{"formula": "SrAlOsO5", "space_group": "C2/c", "property": "refractive index and optical absorption", "method": {"name": "r²SCAN by independent particles, moved to HSE06's gap, without excitons, local fields, phonons or spin–orbit coupling", "program": "dft", "known_error": "We have no test on magnets, and in our tests on 54 other crystals with direct gaps over 1.2 eV, it missed the refractive index measured below the gap by 3% on average."}, "notes": ["In a magnet one shift for all transitions is crude, and those within an ion's own shell, which colour many such crystals, are missing. If p, d or f levels of Os form a band edge, spin–orbit coupling mixes them, which can brighten a weak or forbidden transition, though not one that parity forbids.", "Spin–orbit coupling, which is left out, may change the gap and this spectrum.", "The onsets share the error of HSE06's gap. In our one test on a magnet of a 4d or 5d metal HSE06's gap was about 2 eV wider than the measured one, and in 44 magnetic insulators of 3d metals it missed by 0.7 eV on average.", "The remaining notes are on the crystal's structure and ground state.", "With spin–orbit coupling a gap in r²SCAN is usually too narrow, so it needn't be nearer the real one than the gap without.", "The magnetic orders were compared without spin–orbit coupling, which is strong on Os, and can change which is lowest.", "r²SCAN can choose the wrong magnetic order, or give one to a crystal that really has none."], "caution": "The crystal's structure or ground state is in some doubt; see the notes after the results.", "structure": {"cell": {"a": 6.801, "b": 9.077, "c": 7.278, "beta": 114.54}, "sites": [["Sr", "4e", 0, 0.3332, 0.25], ["Al", "4e", 0, 0.6901, 0.25], ["Os", "4a", 0, 0, 0], ["O", "4e", 0, 0.0573, 0.25], ["O", "8f", 0.0963, 0.2021, 0.6028], ["O", "8f", 0.1982, 0.4327, 0.9105]], "relaxed_in": "r²SCAN", "starting_structure": "a calculated one from the Alexandria database"}, "values": {"refractive_index_at_long_wavelengths": 2.27, "electronic_permittivity": 5.14, "refractive_index_at_589_nm": 2.56, "refractive_index_at_589_nm_by_polarisation": {"perpendicular to the bc plane": 2.2, "along b": 2.2, "along c": 3.16}, "birefringence_at_long_wavelengths": 0.537, "birefringence_at_589_nm": 0.966, "abbe_number": null, "onset_of_direct_absorption_at_1_per_μm_eV": 2.7, "onset_above_band_gap_eV": 0.2, "onset_of_direct_absorption_at_10_per_μm_eV": 2.72, "direct_absorption_at_589_nm_per_μm": 0, "efficiency_of_an_ideal_solar_cell_0.5_μm_thick_by_direct_absorption_percent": 8.0}, "ground_state": {"method": "r²SCAN", "program": "dft", "energy_above_hull_meV_per_atom": 14, "magnetic_order": "antiferromagnetic"}, "notes_on_the_results": {"notes": ["Every transition is moved up by 1.29 eV, which makes the least direct gap 2.70 eV, as in HSE06. The band gap in HSE06 is 2.50 eV, and without phonons nothing is absorbed between the two.", "The transition across r²SCAN's least direct gap is weak: its Kane energy 2|p|²/m is 0.30 eV, as a mean over polarisations. Several states lie at each end, and the Kane energy is summed over those at one end. The first transition at that point whose mean Kane energy is 1 eV or more lies 0.14 eV higher. But absorption is strong just above that gap, so the transition across the least direct gap doesn't describe the edge.", "The polarisations' onsets lie close together: their spread, from where one reaches 1 per μm to where all do, is 0.04 eV.", "Up to 10 eV, the mean ε₂, smoothed by 0.1 eV, has peaks of 11 at 3.0 eV and 4.0 at 5.0 eV.", "The mean index rises by 0.5371 from 656 to 486 nm, for an Abbe number of 2.9, which doesn't count, since the crystal absorbs at or near those wavelengths.", "Sunlight (AM1.5G) offers 6.3 mA/cm² above the band gap of 2.50 eV, of which a film 500 nm thick on a mirror, with no reflection at its front, absorbs 4.0 by direct transitions. With only the radiative loss of a perfect absorber with that gap, a film's efficiency would be 8.0%.", "The remaining notes are on the crystal's structure and ground state.", "Without a U, the gap in r²SCAN of a compound with moments on an open d shell can be several times too narrow."]}, "run_times": {"this_property": ["HSE06 single point with band energies (32 atoms, 3×3×3 k-mesh, bands at 10 k-points, spin-polarised): 76 s on 16 vCPUs (Intel Xeon).", "r²SCAN single point with independent-particle optics (32 atoms, 96 k-points, 48-point k-mesh for the optics, 249 bands, k·p interpolation between the k-points, spin-polarised): 1.9 min on 16 vCPUs (Intel Xeon).", "r²SCAN single point with independent-particle optics (32 atoms, 96 k-points, 1 k-point for the optics, 81 empty bands, spin-polarised): 35 s on 16 vCPUs (Intel Xeon).", "Together these used 61 vCPU-minutes."]}}